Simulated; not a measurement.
{"formula": "BiMn2O2(PO4)", "space_group": "Pnma", "property": "refractive index and optical absorption", "method": {"name": "r²SCAN+U by independent particles, moved to HSE06's gap, without excitons, local fields, phonons or spin–orbit coupling", "program": "dft", "known_error": "We have no test on magnets, and in our tests on 54 other crystals with direct gaps over 1.2 eV, it missed the refractive index measured below the gap by 3% on average."}, "notes": ["In a magnet one shift for all transitions is crude, and those within an ion's own shell, which colour many such crystals, are missing. If p, d or f levels of Bi form a band edge, spin–orbit coupling mixes them, which can brighten a weak or forbidden transition, though not one that parity forbids, and can shrink the spread between polarisations.", "Spin–orbit coupling, which is left out, narrows the band gap by an estimated 0.34 eV, and may move the onsets by as much. A solar cell's efficiency could be far from this one.", "The onsets share the error of HSE06's gap. In our tests on 44 magnetic insulators of 3d metals, HSE06 missed the measured gap, mostly an edge of absorption, by 0.7 eV on average, and was usually too wide.", "Coordinates of k are in the reciprocal axes of the conventional cell.", "The remaining notes are on the crystal's structure and ground state.", "In our tests on oxides, the gap in r²SCAN with a U missed measured ones by 0.5 eV on average, and was about as often too wide as too narrow.", "With spin–orbit coupling a gap in r²SCAN+U is usually too narrow, so it needn't be nearer the real one than the gap without.", "r²SCAN+U can choose the wrong magnetic order, or give one to a crystal that really has none."], "caution": "Some of these results are doubtful; see the notes after them.", "structure": {"cell": {"a": 12.091, "b": 5.389, "c": 8.109}, "sites": [["Bi", "4c", 0.0947, 0.25, 0.0123], ["Mn", "4c", 0.3982, 0.25, 0.1902], ["Mn", "4c", 0.4017, 0.25, 0.7931], ["P", "4c", 0.1974, 0.25, 0.4685], ["O", "4c", 0.2394, 0.25, 0.2891], ["O", "4c", 0.294, 0.25, 0.5902], ["O", "8d", 0.0057, 0.5027, 0.8341], ["O", "8d", 0.1263, 0.013, 0.492]], "relaxed_in": "r²SCAN+U (U = 1.7 eV on Mn)", "starting_structure": "a calculated one from the Materials Project"}, "values": {"refractive_index_at_long_wavelengths": 1.91, "electronic_permittivity": 3.66, "refractive_index_at_589_nm": 1.95, "refractive_index_at_589_nm_by_polarisation": {"along a": 1.91, "along b": 1.98, "along c": 1.97}, "birefringence_at_long_wavelengths": 0.065, "birefringence_at_589_nm": 0.075, "abbe_number": 32, "onset_of_direct_absorption_at_1_per_μm_eV": 4.44, "onset_above_band_gap_eV": 1.1, "onset_of_direct_absorption_at_10_per_μm_eV": 5.16, "direct_absorption_at_589_nm_per_μm": 0, "efficiency_of_an_ideal_solar_cell_0.5_μm_thick_by_direct_absorption_percent": 0.4}, "ground_state": {"method": "r²SCAN+U", "program": "dft", "energy_above_hull_meV_per_atom": 0, "magnetic_order": "antiferromagnetic"}, "notes_on_the_results": {"notes": ["Every transition is moved up by 0.89 eV, which makes the least direct gap 3.44 eV, as in HSE06. The band gap in HSE06 is 3.34 eV, and without phonons nothing is absorbed between the two.", "The transition across r²SCAN+U's least direct gap, at the zone-boundary point k = (0.5, 0, 0.5), is forbidden or nearly so: its Kane energy 2|p|²/m is under 0.01 eV. The first transition at that point whose mean Kane energy is 1 eV or more lies 2.01 eV higher.", "Direct absorption that is under 1 per μm, but can still matter in a thick piece, begins at the least direct gap of 3.44 eV.", "Some polarisation reaches 1 per μm at 3.61 eV, but from 3.93 to 4.34 eV none does, and only at 4.66 eV do they all. By axis, it is first reached at 4.66 eV along a, 3.61 eV along b and 4.61 eV along c. In between, the strongest absorption falls back to 0.39 per μm, at 4.09 eV.", "Up to 10 eV, the mean ε₂, smoothed, has a peak of 4.3 at 7.9 eV.", "A weaker band lies below the main absorption, and the onset at 1 per μm may be either's.", "The remaining notes are on the crystal's structure and ground state.", "The ground state's band edges weren't searched for again with spin–orbit coupling, so its gap with that may be too wide."]}, "run_times": {"this_property": ["HSE06 single point with band energies (40 atoms, 18 k-points, bands at 3 k-points, spin-polarised): 88 s on 32 vCPUs (AMD EPYC).", "r²SCAN+U single point with independent-particle optics, 2 runs (40 atoms, 105 k-points, spin-polarised): 1.9 min (1 k-point for the optics, 102 empty bands) and 57 min (155 empty bands) on 16 vCPUs (AMD EPYC).", "Together these used 17 vCPU-hours."]}}